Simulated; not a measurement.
{"formula": "TiVCrMn", "space_group": "P4mm", "property": "magnetic ordering temperature, exchange couplings and magnons", "method": {"name": "r²SCAN linear response, with a classical Monte Carlo", "program": "The DFT code and UppASD 6.0.2"}, "notes": ["The spins are turned slightly, with all the electrons free to relax, and the energy is mapped on E = −Σ J e·e over pairs of unit vectors, so a positive J favours parallel spins.", "In a ferrimagnet the Curie–Weiss temperature describes only the susceptibility far above the transition, and says little about the transition itself.", "The Curie–Weiss temperature is much rougher than an ordering temperature, and can have the wrong sign where couplings compete.", "A coupling's neighbours are the number of such pairs that an atom of its first site has, on average.", "The remaining notes are on the crystal's structure and ground state.", "r²SCAN puts the magnetic metals Cr, Fe and Co too low in energy beside many of their compounds, so one that has been made can seem unstable, most of all where that element is among its competing phases.", "r²SCAN can give a metal moments that are too large, or that the real one lacks, and can choose the wrong order."], "structure": {"cell": {"a": 3.018, "c": 6.095}, "sites": [["Ti", "1a", 0, 0, 0], ["V", "1a", 0, 0, 0.5051], ["Cr", "1b", 0.5, 0.5, 0.7368], ["Mn", "1b", 0.5, 0.5, 0.2698]], "relaxed_in": "r²SCAN", "starting_structure": "a calculated one from the Alexandria database"}, "values": {"curie_temperature_K": 1720, "mean_field_temperature_K": 2610, "curie_weiss_temperature_K": -3120, "model_keeps_the_order": true, "magnon_bandwidth_meV": 945, "spin_wave_stiffness_meV_Å2": 1960, "exchange_stiffness_pJ_per_m": 28, "mean_spins_with_what_they_induce_μB": {"V": 1.8, "Cr": 1.81, "Mn": 1.96}, "chief_couplings": [{"pair": "V–Cr", "distance_Å": 2.56, "neighbours": 4, "spins": "opposed", "J_meV": -126.0}, {"pair": "V–Mn", "distance_Å": 2.57, "neighbours": 4, "spins": "opposed", "J_meV": -131.5}, {"pair": "V–Mn", "distance_Å": 4.98, "neighbours": 8, "spins": "opposed", "J_meV": -5.8}, {"pair": "Cr–Mn", "distance_Å": 2.85, "neighbours": 1, "spins": "parallel", "J_meV": 16.2}, {"pair": "Cr–Mn", "distance_Å": 4.15, "neighbours": 4, "spins": "parallel", "J_meV": -13.6}, {"pair": "Cr–Mn", "distance_Å": 4.43, "neighbours": 4, "spins": "parallel", "J_meV": 7.8}, {"pair": "V–V", "distance_Å": 3.02, "neighbours": 4, "spins": "parallel", "J_meV": -49.1}, {"pair": "Cr–Cr", "distance_Å": 3.02, "neighbours": 4, "spins": "parallel", "J_meV": 9.2}, {"pair": "Mn–Mn", "distance_Å": 3.02, "neighbours": 4, "spins": "parallel", "J_meV": 5.4}, {"pair": "Mn–Mn", "distance_Å": 4.27, "neighbours": 4, "spins": "parallel", "J_meV": -9.2}]}, "ground_state": {"method": "r²SCAN", "program": "dft", "energy_above_hull_meV_per_atom": 51, "magnetic_order": "ferrimagnetic"}, "notes_on_the_results": {"notes": ["In this calculation it is a metal. The moment on Ti (0.71 μB) counts as induced, and not as a spin. Induced moments are by Hirshfeld's partitioning.", "All of one atom's couplings add up to: V +887, Cr +514, Mn +570 meV. In such a sum each counts as positive where it favours this order. The model fades them out between 12 and 24 Å, and each sum is of the faded ones, though the chief couplings are given whole. In the model, parallel spins lie 739 meV per spin above this order, with the structure held.", "In the model this order is stable against every small turn, so no spiral, canting or other order lies lower.", "The magnons are from linear spin-wave theory without anisotropy. Their stiffness is the geometric mean of three principal values that run from 1200 to 2500 meV Å². The higher magnons would be broadened by the electrons' spin flips.", "The response is on a k-mesh of 1,600 points, with a smearing of 0.1 eV.", "A metal's distant couplings converge slowly. In our test on 142 metals of up to 16 atoms, by the force theorem, a k-mesh 1.5 times as fine, with the couplings faded out by 36 Å, changed the mean-field temperature by a median 1%. It changed those stiffnesses and magnon speeds that we would give as values by a median 3%, and one in ten by over 14%, and it reversed the order's stability against small turns in 9 of the metals."]}, "run_times": {"this_property": ["r²SCAN single point (4 atoms, 294 k-points, spin-polarised, light settings): 5 s on 4 vCPUs (AMD EPYC).", "r²SCAN single point with exchange couplings (4 atoms, 1,600 k-points, spin-polarised): 8.1 min on 4 vCPUs (Intel Xeon).", "UppASD, classical Heisenberg Monte Carlo temperature scan with the model's ground state and spin waves (3 spins and 4,729 couplings per cell, supercells of some thousands of spins): 11 min on 4 vCPUs (AMD EPYC).", "Together these used 78 vCPU-minutes."]}}